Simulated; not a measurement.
{"formula": "CaNi", "space_group": "P6_3/mmc", "property": "relaxed structure and formation energy", "method": {"name": "r²SCAN+rVV10", "program": "dft", "known_error": "On layered crystals in our tests, it missed measured formation enthalpies by 0.08 eV per atom and volumes by 1.9% on average. Its competing phases and elements may have used any of our builds. Put on one zero, their energies agreed within 0.13 meV per atom in nine of ten, but about one magnetic run in fifty ended in another state."}, "notes": ["A learned potential took the relaxation's first steps, and DFT finished it. No distortion of lower symmetry was looked for, except any that an order of spins or orbitals brings, so the crystal may be unstable against one.", "The hull is built from a list of measured and predicted phases of these elements, in the same method. Most of those were relaxed by a learned potential and then loosely by DFT, which in a few left the potential's cell as it was.", "In our tests the cohesive energies of 22 transition metals missed by 0.4 eV per atom on average, and a compound carries its elements' errors in proportion.", "The states at the Fermi level are averaged over about 0.1 eV.", "A label such as Ni1 counts that element's sites, in the structure's order.", "The formation energy is relative to fcc Ca and ferromagnetic fcc Ni."], "caution": "Some of these results are doubtful; see the notes after them.", "structure": {"cell": {"a": 3.918, "c": 14.636}, "sites": [["Ca", "4f", "1/3", "2/3", 0.6209], ["Ni", "2b", 0, 0, 0.25], ["Ni", "2c", "1/3", "2/3", 0.25]], "relaxed_in": "r²SCAN+rVV10", "before_relaxation": {"source": "a calculated one from the Alexandria database", "space_group": "P6_3/mmc", "cell": {"a": 3.986, "c": 14.46}, "sites": [["Ca", "4f", "1/3", "2/3", 0.6201], ["Ni", "2b", 0, 0, 0.25], ["Ni", "2c", "1/3", "2/3", 0.25]]}}, "values": {"formation_energy_eV_per_atom": -0.084, "energy_above_hull_meV_per_atom": 7, "cohesive_energy_eV_per_atom": 3.65, "band_gap_eV": 0.0, "states_at_fermi_level_per_eV_per_atom": 0.67, "unenhanced_sommerfeld_coefficient_mJ_per_K2_per_mol_of_atoms": 1.57, "density_g_per_cm3": 3.37, "volume_Å3_per_atom": 24.32, "magnetic_order": "ferromagnetic", "kind_of_order_is_decided_in_this_method": false, "net_moment_μB_per_formula_unit": 0.1, "dimensions_of_bonding": 2, "is_polar": false, "nearest_neighbours_Å": {"Ni–Ni": 2.26, "Ca–Ni": 2.95}, "neighbours": {"Ca": "6 Ni at 2.95 Å", "Ni1": "3 Ni at 2.26 Å and 6 Ca at 2.95 Å", "Ni2": "3 Ni at 2.26 Å and 6 Ca at 2.95 Å"}, "shortest_distances_of_other_pairs_Å": {"Ca–Ca": 3.78}, "lowest_mixture_of_other_formulas": [{"formula": "Ca3Ni2", "space_group": "C2/m", "share_of_atoms": 0.625, "formation_energy_eV_per_atom": -0.078, "structure_is_from": "our own calculations"}, {"formula": "CaNi2", "space_group": "Fd-3m", "share_of_atoms": 0.375, "formation_energy_eV_per_atom": -0.113, "structure_is_from": "the Materials Project"}], "energy_above_that_mixture_meV_per_atom": 7}, "notes_on_the_results": {"notes": ["The strongest bonds, judged by their lengths, form layers, and the shortest contact between those is Ca–Ca at 4.20 Å.", "Another structure of this formula, one from Alexandria in space group R-3m, is level with the crystal, and has nearly the same volume.", "The magnetic order is undecided, since the lowest states are too close to rank with confidence. DFT often gives a metal weak moments that the real one lacks, so this one's may not be real."]}, "run_times": {"relaxation_and_ground_state": ["The learned potential PET-OMat, first guess at the structure, which DFT may not use (8 atoms): 7 s on 4 vCPUs (Intel Xeon).", "r²SCAN+rVV10 single point, 12 runs (8 atoms): from 6 s (243 k-points, light settings) to 28 s (243 k-points, spin-polarised, light settings) on 4 vCPUs (AMD EPYC), summing to 3.6 min.", "r²SCAN+rVV10 single point, 8 runs (16 atoms, spin-polarised, light settings): from 12 s (162 k-points) to 25 s (200 k-points) on 16 vCPUs (AMD EPYC), summing to 2.2 min.", "r²SCAN+rVV10 relaxation, 6 runs (8 atoms): from 10 s (300 k-points, 5 steps) to 38 s (676 k-points, spin-polarised, 5 steps) on 16 vCPUs (AMD EPYC), summing to 1.9 min.", "r²SCAN+rVV10 single point with band energies (8 atoms, 676 k-points, bands at 123 k-points, spin-polarised): 23 s on 16 vCPUs (AMD EPYC).", "Together these used 87 vCPU-minutes."]}}